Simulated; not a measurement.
{"formula": "NaScO2", "space_group": "R-3m", "property": "electronic permittivity and Born charges", "method": {"name": "HSE06 perturbation theory, with the ions held, on the structure from r²SCAN", "program": "dft", "known_error": "In our tests of HSE06 on 19 crystals without moments, the electronic permittivity was typically 2% from the measured one, and at worst 35% too low."}, "notes": ["The indices and the reflectance, at normal incidence, hold well below the gap and above the vibrations, and the polarisability is by Clausius and Mossotti's relation. A single permittivity is a mean over directions, and the single index and the reflectance follow from the mean electronic permittivity. The principal indices are listed lowest first, and the birefringence is their spread.", "Tensors have x along a and y in the plane of a and b, and a Born tensor is that of the atom at its site's listed position, with a row for each direction of the field.", "The structure's stability wasn't tested in HSE06.", "The remaining notes are on the crystal's structure and ground state.", "The gap in r²SCAN is typically 20 to 30% too narrow, by our tests."], "caution": "The crystal's structure or ground state is in some doubt; see the notes after the results.", "values": {"electronic_permittivity": 3.35, "refractive_index": 1.83, "principal_refractive_indices": [1.686, 1.898, 1.898], "birefringence": 0.213, "reflectance_below_the_gap": 0.086, "electronic_polarisability_Å3_per_formula_unit": 4.88, "electronic_permittivity_tensor": [[3.6, 0, 0], [0, 3.6, 0], [0, 0, 2.84]], "born_charges_e": [{"site": "Na", "mean": 1.11, "tensor": [[0.97, 0, 0], [0, 0.97, 0], [0, 0, 1.37]]}, {"site": "Sc", "mean": 3.41, "tensor": [[4.07, 0, 0], [0, 4.07, 0], [0, 0, 2.1]]}, {"site": "O", "mean": -2.26, "tensor": [[-2.52, 0, 0], [0, -2.52, 0], [0, 0, -1.74]]}]}, "structure": {"cell": {"a": 3.156, "c": 16.187}, "sites": [["Na", "3a", 0, 0, 0], ["Sc", "3b", 0, 0, 0.5], ["O", "6c", 0, 0, 0.2349]], "relaxed_in": "r²SCAN", "starting_structure": "a measured one from the Crystallography Open Database"}, "ground_state": {"method": "r²SCAN", "program": "dft", "energy_above_hull_meV_per_atom": 0, "magnetic_order": "none"}, "notes_on_the_results": {"notes": ["The remaining notes are on the crystal's structure and ground state.", "Learned potentials relaxed some other structures of this formula and put them higher, and DFT didn't calculate them, so one may still be lower."]}, "run_times": {"this_property": ["HSE06 single point (4 atoms, 64 k-points): 3 s on 16 vCPUs (AMD EPYC 9R45).", "HSE06 DFPT permittivity and Born charges with their ground state (4 atoms, 64 k-points, further k-points of its own for the field's response): 10 s on 16 vCPUs (AMD EPYC).", "Together these used 3.5 vCPU-minutes."]}}